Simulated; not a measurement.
{"formula": "La2Au3", "space_group": "I4/mmm", "property": "relaxed structure and formation energy", "method": {"name": "r²SCAN", "program": "dft", "known_error": "On alloys and other crystals with few anions or none in our tests, it missed measured formation enthalpies by 0.05 eV per atom and volumes by 1.5% on average. Its competing phases and elements may have used any of our builds. Put on one zero, their energies agreed within 0.13 meV per atom in nine of ten, but about one magnetic run in fifty ended in another state."}, "notes": ["A learned potential took the relaxation's first steps, and DFT finished it. No distortion of lower symmetry was looked for, except any that an order of spins or orbitals brings, so the crystal may be unstable against one.", "The values with spin–orbit coupling rest on a further run, with no atom moved. All the others leave it out.", "The hull is built from a list of measured and predicted phases of these elements, in the same method. Most of those were relaxed by a learned potential and then loosely by DFT, which in a few left the potential's cell as it was.", "In our tests the cohesive energies of 22 transition metals missed by 0.4 eV per atom on average, and a compound carries its elements' errors in proportion.", "The states at the Fermi level are averaged over about 0.1 eV.", "A label such as Au1 counts that element's sites, in the structure's order.", "The formation energy is relative to double hcp La and fcc Au."], "structure": {"cell": {"a": 3.863, "c": 16.882}, "sites": [["La", "4e", 0, 0, 0.388], ["Au", "2a", 0, 0, 0], ["Au", "4e", 0, 0, 0.2023]], "relaxed_in": "r²SCAN", "before_relaxation": {"source": "a calculated one from the Alexandria database", "space_group": "I4/mmm", "cell": {"a": 3.873, "c": 16.962}, "sites": [["La", "4e", 0, 0, 0.3882], ["Au", "2a", 0, 0, 0], ["Au", "4e", 0, 0, 0.2024]]}}, "values": {"formation_energy_eV_per_atom": -0.849, "energy_above_hull_meV_per_atom": 49, "cohesive_energy_eV_per_atom": 4.47, "band_gap_eV": 0.0, "states_at_fermi_level_per_eV_per_atom": 0.57, "unenhanced_sommerfeld_coefficient_mJ_per_K2_per_mol_of_atoms": 1.35, "density_g_per_cm3": 11.45, "volume_Å3_per_atom": 25.19, "magnetic_order": "none", "formation_energy_with_spin_orbit_eV_per_atom": -0.851, "band_gap_with_spin_orbit_eV": 0.0, "states_at_fermi_level_with_spin_orbit_per_eV_per_atom": 0.59, "dimensions_of_bonding": 3, "is_polar": false, "nearest_neighbours_Å": {"La–Au": 3.13}, "neighbours": {"La": "9 Au (4 at 3.13, 1 at 3.14 and 4 at 3.32 Å) and 5 La (1 at 3.78 and 4 at 3.86 Å)", "Au1": "8 La at 3.32 Å and 2 Au at 3.41 Å", "Au2": "5 La (4 at 3.13 and 1 at 3.14 Å) and 5 Au (4 at 3.17 and 1 at 3.41 Å)"}, "lowest_mixture_of_other_formulas": [{"formula": "La3Au4", "space_group": "R-3", "share_of_atoms": 0.7, "formation_energy_eV_per_atom": -0.904, "structure_is_by_analogy": true}, {"formula": "LaAu2", "space_group": "Imma", "share_of_atoms": 0.3, "formation_energy_eV_per_atom": -0.883, "structure_is_from": "the Materials Project"}], "energy_above_that_mixture_meV_per_atom": 49}, "notes_on_the_results": {"notes": ["Another structure of this formula, one from Alexandria in space group Cmcm, lies 36 meV per atom below the crystal. That structure has a formation energy of −0.885 eV per atom and 26.1 Å³ per atom, and is listed with 10 atoms in its primitive cell. On its own mesh of k-points, that structure's gap is zero in r²SCAN.", "No lower state came from starting with parallel or opposed spins."]}, "run_times": {"relaxation_and_ground_state": ["The learned potential PET-MAD, first guess at the structure, which DFT may not use (5 atoms): 14 s on 4 vCPUs (AMD EPYC).", "r²SCAN single point, 11 runs: from 7 s (5 atoms, 243 k-points, light settings) to 63 s (10 atoms, 196 k-points, spin-polarised, light settings) on 4 vCPUs (Intel Xeon), summing to 3.2 min.", "r²SCAN single point, 2 runs (10 atoms, 200 k-points, spin-polarised, light settings): 16 to 19 s each on 16 vCPUs (Intel Xeon).", "r²SCAN relaxation (5 atoms, 400 k-points, 5 steps): 18 s on 4 vCPUs (Intel Xeon).", "r²SCAN single point with band energies (5 atoms, 400 k-points, bands at 157 k-points): 19 s on 4 vCPUs (Intel Xeon).", "r²SCAN single point with density of states (5 atoms, 144 k-points, 1,152-point k-mesh for the density of states): 14 s on 4 vCPUs (Intel Xeon).", "r²SCAN+SOC single point with density of states (5 atoms, 144 k-points, 1,152-point k-mesh for the density of states): 19 s on 16 vCPUs (Intel Xeon).", "Together these used 32 vCPU-minutes."]}}